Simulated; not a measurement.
{"formula": "TlCuZrTeS2", "space_group": "Cmcm", "property": "relaxed structure and formation energy", "method": {"name": "r²SCAN+rVV10", "program": "our DFT code"}, "notes": ["A learned potential took the relaxation's first steps, and DFT finished it. No distortion of lower symmetry was looked for, except any that an order of spins or orbitals brings, so the crystal may be unstable against one.", "The values with spin–orbit coupling rest on a further run, with no atom moved. All the others leave it out. In our tests on six compounds, our DFT code and VASP differed by 0.01 eV per atom on average in the coupling's effect on the formation energy.", "The hull is built from a list of measured and predicted phases of these elements, in the same method. Most of those were relaxed by a learned potential and then loosely by DFT, which in a few left the potential's cell as it was.", "In our tests the cohesive energies of 22 transition metals missed by 0.4 eV per atom on average, and a compound carries its elements' errors in proportion.", "Without spin–orbit coupling, which lowers free atoms of Tl, Pb, Bi and Po, the cohesive energy is too high.", "Our list of phases has no other structure of this formula, so none was compared.", "r²SCAN+rVV10 puts Cu's and Ag's filled d levels too high, so such a compound's gap is typically 0.6 to 1.1 eV too narrow, and can close."], "caution": "Some of these results are doubtful; see the notes after them.", "structure": {"cell": {"a": 3.801, "b": 15.16, "c": 10.348}, "sites": [["Tl", "4c", 0, 0.2197, 0.25], ["Cu", "4c", 0, 0.5266, 0.25], ["Zr", "4a", 0, 0, 0], ["Te", "4c", 0, 0.9098, 0.25], ["S", "8f", 0, 0.3924, 0.5651]], "relaxed_in": "r²SCAN+rVV10", "before_relaxation": {"source": "a calculated one from the Open Quantum Materials Database", "space_group": "Cmcm", "cell": {"a": 3.812, "b": 15.525, "c": 10.381}, "sites": [["Tl", "4c", 0, 0.2185, 0.25], ["Cu", "4c", 0, 0.5264, 0.25], ["Zr", "4a", 0, 0, 0], ["Te", "4c", 0, 0.9095, 0.25], ["S", "8f", 0, 0.3936, 0.5649]]}}, "values": {"formation_energy_eV_per_atom": -0.968, "energy_above_hull_meV_per_atom": 48, "cohesive_energy_eV_per_atom": 4.49, "band_gap_eV": 0.0, "states_at_fermi_level_per_eV_per_atom": 0.07, "unenhanced_sommerfeld_coefficient_mJ_per_K2_per_mol_of_atoms": 0.17, "density_g_per_cm3": 6.14, "volume_Å3_per_atom": 24.85, "magnetic_order": "none", "formation_energy_with_spin_orbit_eV_per_atom": -0.941, "band_gap_with_spin_orbit_eV": 0.0, "states_at_fermi_level_with_spin_orbit_per_eV_per_atom": 0.09, "dimensions_of_bonding": 3, "is_polar": false, "nearest_neighbours_Å": {"Cu–S": 2.27, "Zr–S": 2.59, "Cu–Te": 2.6, "Tl–S": 3.19}, "neighbours": {"Tl": "4 S at 3.19 Å, 2 Te at 3.45 Å and 2 Cu at 3.49 Å [distorted TlS₄Te₂ trigonal prism]", "Cu": "2 S at 2.27 Å (115° apart), 2 Te at 2.60 Å, 4 Zr at 3.24 Å and 2 Tl at 3.49 Å [CuS₂Te₂ tetrahedron, angles 94 to 115°]", "Zr": "4 S at 2.59 Å, 2 Te at 2.93 Å and 4 Cu at 3.24 Å [ZrS₄Te₂ octahedron, angles 86 to 94°]", "Te": "2 Cu at 2.60 Å (94° apart), 2 Zr at 2.93 Å and 2 Tl at 3.45 Å", "S": "1 Cu at 2.27 Å, 2 Zr at 2.59 Å and 2 Tl at 3.19 Å"}, "shortest_distances_of_other_pairs_Å": {"Tl–Tl": 3.8, "Cu–Cu": 3.8, "Zr–Zr": 3.8}, "lowest_mixture_of_other_formulas": [{"formula": "TlCuZrS3", "space_group": "Cmcm", "share_of_atoms": 0.667, "formation_energy_eV_per_atom": -1.185, "structure_is_from": "the Materials Project"}, {"formula": "TlCuZrTe3", "space_group": "Cmcm", "share_of_atoms": 0.333, "formation_energy_eV_per_atom": -0.678, "structure_is_from": "our own calculations"}], "energy_above_that_mixture_meV_per_atom": 48}, "notes_on_the_results": {"notes": ["The states at the Fermi level are averaged over about 0.1 eV. Its bands overlap so little that this average may be what gives it most of them, so they and the Sommerfeld coefficient are only rough.", "Through its 2 Te and 4 S, Tl shares faces with 2 Tl, edges with 3 Cu and 2 Zr, and corners with 2 Cu and 8 Zr. Through its 2 Te and 2 S, Cu shares edges with 3 Tl and 4 Zr, and corners with 2 Tl and 2 Cu (Cu–Te–Cu 94°). Through its 2 Te and 4 S, Zr shares edges with 2 Tl, 4 Cu and 2 Zr, and corners with 8 Tl and 2 Zr (Zr–Te–Zr 124°).", "The formation energy is relative to hcp Tl, fcc Cu, ω-Zr (lower in r²SCAN+rVV10 than its usual form), trigonal Te and orthorhombic S₈.", "No lower state came from starting with parallel spins.", "It has no gap, as the valence and conduction bands overlap, by at least 0.17 eV.", "With spin–orbit coupling it has no gap, as the valence and conduction bands overlap by at least 0.23 eV. Without it there is none, as they overlap by at least 0.17 eV. The two overlaps come from different k-points, so a change in them needn't all be the coupling's."], "on_the_method": {"known_error": "On compounds with a large volume per atom in our tests, it missed measured formation enthalpies by 0.06 eV per atom and volumes by 1.7% on average. Its competing phases and elements may have used any of our builds. Put on one zero, their energies agreed within 0.13 meV per atom in nine of ten, but about one magnetic run in fifty ended in another state."}}, "run_times": {"relaxation_and_ground_state": ["The learned potential PET-MAD, first guess at the structure, which DFT may not use (12 atoms): 15 s on 4 vCPUs (Intel Xeon).", "Our DFT code, r²SCAN+rVV10 single point, 2 runs (12 atoms): 18 s (120 k-points, light settings) and 30 s (48 k-points, spin-polarised) on 4 vCPUs (Intel Xeon).", "Our DFT code, r²SCAN+rVV10 single point, 2 runs (12 atoms, 120 k-points, spin-polarised, light settings): 9 to 10 s each on 16 vCPUs (Intel Xeon).", "Our DFT code, r²SCAN+rVV10 relaxation, 2 runs (12 atoms): 15 s (120 k-points, 8 steps) and 17 s (320 k-points, 4 steps) on 16 vCPUs (Intel Xeon).", "Our DFT code, r²SCAN+rVV10 single point with band energies, 4 runs (12 atoms, 160 k-points): from 8 s (bands at 26 k-points) to 30 s (bands at 472 k-points) on 16 vCPUs (Intel Xeon), summing to 68 s.", "Our DFT code, r²SCAN+rVV10 single point with density of states (12 atoms, 81 k-points, 648-point k-mesh for the density of states): 9 s on 16 vCPUs (Intel Xeon).", "Our DFT code, r²SCAN+rVV10+SOC single point with density of states (12 atoms, 81 k-points, 648-point k-mesh for the density of states): 34 s on 16 vCPUs (Intel Xeon).", "Our DFT code, r²SCAN+rVV10+SOC single point with band energies (12 atoms, 81 k-points, bands at 9 k-points): 17 s on 16 vCPUs (Intel Xeon).", "Together these used 52 vCPU-minutes."]}}